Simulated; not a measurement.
{"series": "Core levels after a step on bare Al(111): a precursor of Si dissociates at its bond to H", "what_changes": "the rest of the precursor", "about": "These values are gathered from the members' own records, and the series may have further members that aren't given here. A pair of members is compared in the methods that have both. The methods disagree on it if two put it in opposite orders, each by more than any stated margin, and it's otherwise too close to tell if one is within that margin. Signs are counted likewise. A percentage is null where the mean size is within the margin. Agreement between methods doesn't show that they're right.", "quantities": [{"quantity": "Si 2p3/2 binding energy from the Fermi level, in eV", "methods_and_checks": ["Plane-wave PAW DFT in VASP 6.6.1, as the difference of total energies with and without a core hole, corrected on a surface for the hole's periodic images. Each functional takes the same structure, which r²SCAN+rVV10 in our DFT code relaxed, mostly from a learned potential's proposal. Each element's binding energies are tied to one measured line, so the functionals' agreement on their size shows little, and it's their changes between members that test them. The runs have a frozen core, and on our test molecules r²SCAN's 2p shifts of Al, Si, P and S were on average 6 to 7% larger than all-electron PySCF's, by up to 0.6 eV, and some metals' were off by as large a share or more. A small shift whose initial- and final-state parts nearly cancel can be off by a larger one. A member with unlike atoms of an element gives the sort that its note names. Unless the quantity names an element, that atom can be of another element from one member to the next, as the one that binds comes first. Outside metals each face has its own zero, its vacuum level, so a change of binding energy between faces includes that of their potentials, and spectra wouldn't show it as it stands. Members can differ in their site and coverage, and their own records have the known errors."], "members": [{"member": "SiHMe₃", "note": "2p3/2 of Si in C3H9Si, bonded to 3 C, and to Al of the surface; its sort is unchecked against measurements", "r²SCAN": 99.32, "RPBE": 99.37, "PBEsol": 99.45}, {"member": "SiH₄", "note": "2p3/2 of Si in SiH3, bonded to 3 H, and to Al of the surface; its sort is unchecked against measurements", "r²SCAN": 99.2, "RPBE": 99.28, "PBEsol": 99.33}], "agreement": {"margin": 0.1, "all methods": {"on_each_member's_sign": {"agree": 2, "disagree": 0}, "on_each_pair's_order": {"agree": 0, "disagree": 0, "too_close_to_tell": 1}}, "RPBE against r²SCAN": {"on_each_member's_sign": {"agree": 2, "disagree": 0}, "on_each_pair's_order": {"agree": 0, "disagree": 0, "too_close_to_tell": 1}, "mean_difference": 0.065, "mean_absolute_difference_as_percent_of_the_mean_size": 0.1, "mean_absolute_difference_in_changes_between_members_as_percent_of_their_mean_size": 25.0}, "PBEsol against r²SCAN": {"on_each_member's_sign": {"agree": 2, "disagree": 0}, "on_each_pair's_order": {"agree": 1, "disagree": 0}, "mean_difference": 0.13, "mean_absolute_difference_as_percent_of_the_mean_size": 0.1, "mean_absolute_difference_in_changes_between_members_as_percent_of_their_mean_size": 0.0}}}, {"quantity": "shift from the substrate's own line, of a surface atom that the species has changed, in eV", "methods_and_checks": ["Plane-wave PAW DFT in VASP 6.6.1, as the difference of total energies with and without a core hole, corrected on a surface for the hole's periodic images. Each functional takes the same structure, which r²SCAN+rVV10 in our DFT code relaxed, mostly from a learned potential's proposal. Each element's binding energies are tied to one measured line, so the functionals' agreement on their size shows little, and it's their changes between members that test them. The runs have a frozen core, and on our test molecules r²SCAN's 2p shifts of Al, Si, P and S were on average 6 to 7% larger than all-electron PySCF's, by up to 0.6 eV, and some metals' were off by as large a share or more. A small shift whose initial- and final-state parts nearly cancel can be off by a larger one. A member with unlike atoms of an element gives the sort that its note names. Unless the quantity names an element, that atom can be of another element from one member to the next, as the one that binds comes first. Outside metals each face has its own zero, its vacuum level, so a change of binding energy between faces includes that of their potentials, and spectra wouldn't show it as it stands. Members can differ in their site and coverage, and their own records have the known errors."], "members": [{"member": "SiHMe₃", "note": "2p3/2 of surface Al bonded to 7 Al, and to Si of the species; its sort is unchecked against measurements", "r²SCAN": -0.08, "RPBE": -0.01, "PBEsol": -0.01}, {"member": "SiH₄", "note": "2p3/2 of surface Al bonded to 9 Al, and to Si of the species; its sort is unchecked against measurements", "r²SCAN": -0.22, "RPBE": -0.14, "PBEsol": -0.12}], "agreement": {"margin": 0.1, "all methods": {"on_each_member's_sign": {"agree": 1, "disagree": 0, "too_close_to_tell": 1}, "on_each_pair's_order": {"agree": 1, "disagree": 0}}, "RPBE against r²SCAN": {"on_each_member's_sign": {"agree": 1, "disagree": 0, "too_close_to_tell": 1}, "on_each_pair's_order": {"agree": 1, "disagree": 0}, "mean_difference": 0.075, "mean_absolute_difference_as_percent_of_the_mean_size": 50.0, "mean_absolute_difference_in_changes_between_members_as_percent_of_their_mean_size": 7.1}, "PBEsol against r²SCAN": {"on_each_member's_sign": {"agree": 1, "disagree": 0, "too_close_to_tell": 1}, "on_each_pair's_order": {"agree": 1, "disagree": 0}, "mean_difference": 0.085, "mean_absolute_difference_as_percent_of_the_mean_size": 56.7, "mean_absolute_difference_in_changes_between_members_as_percent_of_their_mean_size": 21.4}}}]}